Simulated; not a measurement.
{"material": "amorphous Nb₄₈Hf₂₆Y₂₀Zr₆ oxide", "nominal_atomic_percent": {"Hf": 8.28, "Nb": 15.29, "O": 68.15, "Y": 6.37, "Zr": 1.91}, "how_its_cells_were_made": "The learned potential PET-MAD-S 1.6 cooled 6 melts of about 102 atoms (starting temperature 3600 to 4500 K) at 79 to 99 K/ps, with its pressure corrected to DFT's, to 45% of their starting temperature, and then to 300 K in a few ps. VASP, in r²SCAN+rVV10 without spin, then relaxed each glass's atoms and volume at 0 K. Springs kept the hot anions from pairing. So fast a quench leaves more disorder than a real glass has, and the composition may really crystallise or unmix.", "cell": "Number 1 of 6. One cell's values scatter about the glass's.", "atoms_in_the_cell": {"Hf": 8, "Nb": 15, "O": 68, "Y": 7, "Zr": 2}, "structure": {"method": "A learned potential's quench, last relaxed in r²SCAN+rVV10 by our DFT code.", "cubic_cell_side_angstrom": 10.89, "positions_angstrom": {"Hf": [[4.28, 0.6, 8.68], [10.19, 6.33, 4.74], [3.64, 9.97, 5.74], [2.75, 9.74, 0.58], [2.09, 7.04, 9.78], [4.82, 6.71, 1.46], [8.25, 1.18, 2.92], [2.93, 1.71, 3.7]], "Nb": [[0.34, 0.46, 2.19], [5.18, 9.64, 3.01], [6.53, 5.12, 10.29], [7.4, 5.08, 6.93], [9.18, 8.41, 7.63], [7.91, 7.44, 2.52], [9.46, 1.29, 10.21], [1.65, 7.76, 6.39], [3.82, 1.84, 0.6], [1.37, 1.49, 7.68], [10.23, 2.75, 5.68], [1.78, 7.63, 2.91], [5.32, 2.33, 5.91], [9.91, 8.74, 10.61], [3.39, 4.43, 8.54]], "O": [[8.15, 5.26, 0.41], [10.43, 8.02, 6.16], [7.36, 8.53, 7.98], [3.63, 1.22, 5.68], [3.78, 5.38, 2.75], [3.66, 10.62, 3.69], [6.64, 10.84, 2.69], [3.51, 8.57, 10.07], [1.54, 5.09, 9.18], [8.2, 8.39, 3.95], [3.47, 8.13, 6.82], [1.2, 3.01, 6.39], [5.75, 10.19, 9.44], [6.44, 1.13, 5.21], [8.79, 9.89, 6.43], [1.19, 7.77, 8.15], [5.5, 4.64, 0.9], [10.57, 10.77, 0.31], [2.59, 6.53, 0.88], [7.86, 4.78, 8.77], [5.33, 1.6, 10.45], [0.28, 1.72, 9.16], [0.97, 8.49, 10.79], [8.27, 0.99, 8.9], [5.2, 4.21, 9.14], [9.71, 10.48, 2.92], [5.64, 1.81, 7.68], [0.15, 8.01, 3.81], [9.35, 3.07, 10.57], [3.06, 2.43, 8.42], [2.94, 0.47, 10.26], [3.72, 8.34, 2.18], [1.42, 9.49, 2.18], [9.18, 3.49, 6.94], [0.0, 0.86, 6.56], [1.64, 9.51, 5.59], [2.54, 10.87, 7.68], [10.17, 2.01, 2.08], [4.57, 10.55, 1.17], [1.03, 0.84, 3.96], [5.0, 10.17, 7.19], [3.56, 4.61, 6.77], [5.25, 9.01, 4.71], [8.17, 9.51, 10.71], [8.9, 5.92, 3.2], [6.49, 3.93, 5.66], [4.2, 3.28, 4.54], [0.2, 4.83, 0.69], [10.29, 4.18, 4.46], [1.01, 5.99, 5.87], [1.03, 5.85, 3.06], [8.05, 1.04, 0.8], [6.27, 6.27, 2.81], [9.64, 7.19, 9.37], [2.72, 7.35, 4.46], [9.97, 9.63, 8.78], [4.5, 2.17, 2.33], [9.17, 1.46, 4.72], [5.85, 6.84, 10.44], [1.93, 3.39, 3.15], [6.25, 8.47, 1.67], [9.38, 7.81, 1.3], [3.73, 6.33, 8.91], [8.73, 6.21, 6.25], [7.62, 3.05, 2.78], [2.23, 1.03, 1.67], [6.12, 6.26, 7.28], [3.01, 3.47, 0.16]], "Y": [[2.6, 4.91, 4.72], [7.12, 10.83, 7.35], [5.15, 8.06, 8.42], [10.42, 10.11, 5.02], [9.39, 4.15, 1.95], [10.05, 4.91, 9.62], [5.72, 4.09, 3.08]], "Zr": [[6.57, 10.61, 0.33], [1.99, 4.63, 1.53]]}}, "density": {"method": "The volume that VASP's r²SCAN+rVV10 gave after the learned potential's quench.", "known_error": "It was 4% from the measured density (root mean square) in 45 oxide glasses and dense films.", "g_per_cm3": 6.06}, "thermal_conductivity": {"method": "Calculated by the harmonic theory of Allen and Feldman, in r²SCAN+rVV10 without spin, by our plane-wave PAW DFT code. That relaxed the cell's atoms again at its volume, to 0.003 eV/Å, and found its force constants by perturbation theory, at 500 eV and Γ. They were interpolated to 4×4×4 wavevectors, with the long-ranged forces of the Born charges. A mode's diffusivity sums its couplings to the others by the heat flux, and we gave that sum's delta function a Gaussian's standard deviation of 1.1 meV, which is four spacings of the lower half of the modes. The modes have Bose–Einstein statistics, and the structure is frozen at every temperature. Anharmonicity, the long free paths of sound waves, any electrons' heat and a film's interfaces are left out.", "known_error": "It usually reads low, and it failed its check on films. For about 55 bulk oxide glasses at room temperature, it gave a median 0.8 of the measured value, and 0.65 to 1.1 for eight in ten. About a quarter of those were measured as diffusivities, which we multiplied by our own heat capacities. For 19 oxide and nitride films the median was 0.8 too, but that range was 0.5 to 1.6, and it predicted the changes between one laboratory's films no better than assuming none. In–Zn and In–Ga–Zn oxides read 0.45 to 0.75, and no oxide of Hf or Zr could be checked. Other temperatures are nearly unchecked, and the cold values can be much lower still, as Si₃N₄'s was at 100 K.", "cautions": ["Some of these results are doubtful; see the notes after them."], "at_300_k_w_per_m_k": 0.849, "along_x_y_and_z_at_300_k_w_per_m_k": [0.912, 0.796, 0.838], "by_temperature_w_per_m_k": {"100 K": 0.438, "150 K": 0.593, "200 K": 0.706, "250 K": 0.789, "300 K": 0.849, "400 K": 0.925, "500 K": 0.969, "600 K": 0.995}, "notes_on_the_results": {"cautions": ["In this cell, some interpolated modes away from Γ are imaginary, and are left out."]}}, "dielectric_response": {"method": "Perturbation theory in r²SCAN+rVV10 by our DFT code, on a shifted 2×2×2 mesh, with the ions' part from the harmonic modes at Γ. One soft mode can dominate that part in a cell.", "known_error": "These weren't themselves checked against measurements. In 356 oxide cells both constants were a median 2% above those of a method in VASP, whose static constant erred by about 25% against measured oxides. That one was 1.6 to 1.8 times too high for five of nine films with much La or Zr, and only 0.4 to 0.6 of the four highest measured constants, those of Nb₂O₅, SrTa₂O₆, LaLuO₃ and a bismuth borate.", "electronic_dielectric_constant": 4.51, "static_dielectric_constant": 24.2, "mean_born_charges_e": {"Hf": 5.17, "Nb": 5.64, "O": -2.45, "Y": 4.26, "Zr": 5.28}}, "run_times": ["r²SCAN+rVV10 relaxation, perturbation theory with a field and Allen–Feldman sums in our DFT code (100 atoms): 742 s on 16 vCPUs (AMD EPYC)."]}